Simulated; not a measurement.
{"material": "amorphous Ta₅₀Ti₂₄La₁₅Nb₁₁ oxide", "nominal_atomic_percent": {"La": 4.64, "Nb": 3.41, "O": 69.04, "Ta": 15.48, "Ti": 7.43}, "how_its_cells_were_made": "The learned potential PET-MAD-S 1.6 cooled 6 melts of about 102 atoms (starting temperature 4100 to 4500 K) at 89 to 98 K/ps, with its pressure corrected to DFT's, to 45% of their starting temperature, and then to 300 K in a few ps. VASP, in r²SCAN+rVV10 without spin, then relaxed each glass's atoms and volume at 0 K. Springs kept the hot anions from pairing. So fast a quench leaves more disorder than a real glass has, and the composition may really crystallise or unmix.", "cell": "Number 1 of 6. One cell's values scatter about the glass's.", "atoms_in_the_cell": {"La": 5, "Nb": 3, "O": 71, "Ta": 16, "Ti": 8}, "structure": {"method": "A learned potential's quench, last relaxed in r²SCAN+rVV10 by our DFT code.", "cubic_cell_side_angstrom": 11.165, "positions_angstrom": {"La": [[2.74, 3.51, 8.69], [10.77, 9.32, 10.95], [6.16, 3.78, 0.52], [11.08, 5.29, 0.93], [0.96, 2.2, 3.79]], "Nb": [[7.76, 10.37, 8.32], [5.42, 4.83, 6.85], [2.91, 10.59, 9.65]], "O": [[8.97, 1.66, 7.55], [1.65, 6.46, 5.38], [0.87, 6.58, 2.99], [6.76, 4.21, 2.97], [10.94, 10.96, 7.08], [6.25, 5.99, 5.39], [10.7, 5.43, 9.9], [2.52, 8.75, 10.11], [10.47, 1.68, 5.25], [5.2, 10.51, 1.84], [8.53, 7.98, 10.71], [9.43, 3.46, 1.4], [3.57, 9.2, 3.2], [11.15, 9.22, 4.02], [1.62, 4.2, 2.3], [1.66, 4.2, 4.85], [0.81, 11.1, 9.67], [4.99, 3.89, 4.91], [3.79, 7.78, 6.8], [9.44, 10.41, 9.04], [5.22, 3.23, 7.77], [6.26, 6.79, 2.41], [6.52, 2.6, 9.79], [8.94, 5.82, 2.36], [7.21, 3.4, 6.32], [3.58, 5.16, 6.97], [10.35, 4.16, 3.99], [3.92, 6.76, 4.16], [5.87, 8.63, 4.18], [6.88, 8.93, 1.2], [1.71, 3.73, 10.77], [6.3, 5.72, 8.26], [5.58, 1.09, 0.35], [7.72, 1.64, 1.37], [2.61, 0.58, 2.84], [8.53, 3.92, 8.78], [1.4, 0.08, 4.89], [10.24, 7.6, 1.34], [2.24, 8.99, 5.12], [9.11, 10.78, 0.88], [1.09, 9.61, 1.69], [7.04, 8.73, 8.56], [2.58, 10.79, 7.65], [0.46, 5.63, 7.36], [8.72, 6.66, 8.33], [4.85, 10.17, 5.71], [7.13, 10.85, 10.29], [4.71, 10.31, 9.45], [6.59, 0.77, 8.05], [5.24, 7.4, 9.91], [11.1, 1.33, 1.9], [3.74, 1.46, 9.35], [2.17, 6.2, 0.58], [5.27, 1.82, 2.99], [2.53, 6.27, 9.0], [9.93, 4.21, 6.51], [3.83, 2.74, 1.01], [4.13, 7.8, 1.07], [8.56, 8.26, 3.05], [6.29, 1.03, 5.37], [7.87, 10.11, 6.34], [9.97, 1.75, 10.24], [7.27, 5.95, 0.0], [3.97, 4.93, 2.62], [0.71, 2.37, 8.11], [10.13, 6.65, 4.97], [7.32, 10.79, 3.23], [2.98, 0.09, 0.27], [4.24, 5.05, 10.8], [8.22, 2.6, 4.13], [1.1, 8.41, 7.43]], "Ta": [[10.77, 1.0, 8.59], [2.17, 6.87, 7.21], [7.06, 10.99, 1.05], [6.27, 2.59, 4.35], [1.8, 9.97, 3.34], [5.26, 8.58, 2.27], [7.08, 7.01, 9.53], [1.33, 10.15, 6.5], [9.62, 1.51, 0.88], [10.29, 7.73, 3.38], [9.82, 5.21, 8.32], [2.32, 5.56, 3.64], [3.46, 7.02, 10.56], [4.0, 0.98, 1.61], [6.66, 10.36, 4.92], [5.51, 5.64, 3.71]], "Ti": [[7.29, 2.68, 8.09], [9.19, 2.6, 5.86], [2.86, 4.35, 0.78], [4.1, 8.63, 5.19], [0.01, 5.26, 5.47], [8.17, 7.39, 1.28], [5.47, 0.92, 9.61], [8.83, 4.13, 3.0]]}}, "density": {"method": "The volume that VASP's r²SCAN+rVV10 gave after the learned potential's quench.", "known_error": "It was 4% from the measured density (root mean square) in 45 oxide glasses and dense films.", "g_per_cm3": 6.43}, "thermal_conductivity": {"method": "Calculated by the harmonic theory of Allen and Feldman, in r²SCAN+rVV10 without spin, by our plane-wave PAW DFT code. That relaxed the cell's atoms again at its volume, to 0.003 eV/Å, and found its force constants by perturbation theory, at 500 eV and Γ. They were interpolated to 4×4×4 wavevectors, with the long-ranged forces of the Born charges. A mode's diffusivity sums its couplings to the others by the heat flux, and we gave that sum's delta function a Gaussian's standard deviation of 1.1 meV, which is four spacings of the lower half of the modes. The modes have Bose–Einstein statistics, and the structure is frozen at every temperature. Anharmonicity, the long free paths of sound waves, any electrons' heat and a film's interfaces are left out.", "known_error": "It usually reads low, and it failed its check on films. For about 55 bulk oxide glasses at room temperature, it gave a median 0.8 of the measured value, and 0.65 to 1.1 for eight in ten. About a quarter of those were measured as diffusivities, which we multiplied by our own heat capacities. For 19 oxide and nitride films the median was 0.8 too, but that range was 0.5 to 1.6, and it predicted the changes between one laboratory's films no better than assuming none. In–Zn and In–Ga–Zn oxides read 0.45 to 0.75, and no oxide of Hf or Zr could be checked. Other temperatures are nearly unchecked, and the cold values can be much lower still, as Si₃N₄'s was at 100 K.", "cautions": ["Some of these results are doubtful; see the notes after them."], "at_300_k_w_per_m_k": 0.716, "along_x_y_and_z_at_300_k_w_per_m_k": [0.67, 0.718, 0.759], "by_temperature_w_per_m_k": {"100 K": 0.37, "150 K": 0.499, "200 K": 0.594, "250 K": 0.664, "300 K": 0.716, "400 K": 0.782, "500 K": 0.82, "600 K": 0.843}, "notes_on_the_results": {"cautions": ["In this cell, some interpolated modes away from Γ are imaginary, and are left out."]}}, "dielectric_response": {"method": "Perturbation theory in r²SCAN+rVV10 by our DFT code, on a shifted 2×2×2 mesh, with the ions' part from the harmonic modes at Γ. One soft mode can dominate that part in a cell.", "known_error": "These weren't themselves checked against measurements. In 356 oxide cells both constants were a median 2% above those of a method in VASP, whose static constant erred by about 25% against measured oxides. That one was 1.6 to 1.8 times too high for five of nine films with much La or Zr, and only 0.4 to 0.6 of the four highest measured constants, those of Nb₂O₅, SrTa₂O₆, LaLuO₃ and a bismuth borate.", "electronic_dielectric_constant": 4.53, "static_dielectric_constant": 24.9, "mean_born_charges_e": {"La": 4.5, "Nb": 6.19, "O": -2.5, "Ta": 6.17, "Ti": 4.68}}, "run_times": ["r²SCAN+rVV10 relaxation, perturbation theory with a field and Allen–Feldman sums in our DFT code (103 atoms): 680 s on 16 vCPUs (AMD EPYC)."]}